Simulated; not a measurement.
{"formula": "Mg3Ir3Si8", "space_group": "F-43m", "property": "orbital make-up of the electronic states", "method": {"name": "r²SCAN, with Löwdin's projections of the states", "program": "our DFT code", "known_error": "In our tests on 61 crystals, our DFT code and VASP agreed within 0.05 eV on a centre and 1 point on a share nine times in ten, but another choice of orbitals often changes a share by 10 to 60% of itself, and typically moves a centre by 0.1 eV, or by 0.3 for an early metal's d and 0.7 for a metal's p."}, "notes": ["Our DFT code projects the states on free atoms' orbitals, made orthogonal by Löwdin's method, and our own script averages over energy, so counts and shares are approximate.", "A shell's centre is the mean energy of the middle 80% of its filled states, over all its element's atoms, and its marks are the means around their 10% and 90% points. Its count includes its share of the bonds, so a formally empty shell has one too.", "Energies are from the Fermi level, and states are counted down to −12 eV, or −17 for Si 3p. A shell may have gaps between its marks, so its centre is a mean and needn't be a level. Weight in a distant band can pull a mark far out, and the centre too.", "Densities of states are of both spins, and are converged to about 5%, except beside narrow peaks and in dips. Those at the Fermi level are averaged over about 0.1 eV, so beside a steep edge they take in its tail.", "The rest of the states lies in shells that aren't named, such as most elements' outer s, or in no orbital, as between the atoms. Most metals' empty p shells aren't projected on, so their neighbours' counts and shares take in part of that weight.", "These states are calculated without spin–orbit coupling, which would split Ir 5d."], "structure": {"cell": {"a": 12.202}, "sites": [["Mg", "4a", 0, 0, 0], ["Mg", "4c", 0.25, 0.25, 0.25], ["Mg", "16e", 0.6495, 0.6495, 0.6495], ["Ir", "24f", 0.2552, 0, 0], ["Si", "16e", 0.4265, 0.4265, 0.4265], ["Si", "48h", 0.18, 0.18, 0.0302]], "relaxed_in": "r²SCAN", "starting_structure": "a calculated one from the Materials Project"}, "values": {"filled_shells": {"Ir 5d": {"electrons_per_atom": 8.2, "centre_eV": -3.57, "lower_mark_eV": -6.1, "upper_mark_eV": -1.4}, "Si 3p": {"electrons_per_atom": 2.9, "centre_eV": -4.03, "lower_mark_eV": -8.8, "upper_mark_eV": -0.7}}, "states_at_the_fermi_level_per_eV_per_atom": 0.41, "mean_states_per_eV_per_atom_in_ranges_from_the_fermi_level": {"−1.5 to 0 eV": 0.47, "−0.3 to 0 eV": 0.42, "0 to 0.3 eV": 0.23, "0 to 1.5 eV": 0.13}, "shares_at_the_fermi_level_percent": {"Si 3p": 54, "Ir 5d": 19, "the rest": 27}, "states_at_the_fermi_level_per_eV_per_atom_of_its_element": {"Ir 5d": 0.36, "Si 3p": 0.39}}, "ground_state": {"method": "r²SCAN", "program": "our DFT code", "energy_above_hull_meV_per_atom": 3, "magnetic_order": "none"}, "notes_on_the_results": {"notes": ["Within 1.5 eV of the Fermi level the density of states, per eV and atom and averaged over about 0.1 eV, is highest (0.60) at −1.40 eV. It stays above half of that from −2.48 to +0.08 eV. Unaveraged, it is under 0.002, as in a gap or a very light band, from about +0.39 to +0.99 eV.", "The remaining notes are on the crystal's structure and ground state.", "The ground state's Fermi level lies about 0.4 eV below a gap of about 0.5 eV, with 2 holes between them for every 28 atoms."]}, "run_times": {"this_property": ["Our DFT code, r²SCAN single point with density of states (28 atoms, 5×5×5 k-mesh, 10×10×10 k-mesh for the density of states): 53 s on 16 vCPUs (AMD EPYC)."]}}